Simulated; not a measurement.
{"formula": "Cs3Ca2I2Cl5", "space_group": "I4/mmm", "property": "electric field gradients and quadrupole couplings", "method": {"name": "r²SCAN+rVV10", "program": "dft", "known_error": "In our tests on 74 crystals, 83 quadrupole couplings of various elements lay typically 10% from the measured ones, and within 25% four times in five, though small ones can be far off."}, "notes": ["The gradients are for atoms at rest. Vzz is the tensor's principal value of largest size. A coupling is the size of eQVzz/h, for the isotope's tabulated quadrupole moment Q (Stone, IAEA, INDC(NDS)-0833, 2021). A site's number counts its element's sites in the structure's order.", "Spin–orbit coupling is left out, which can move the gradients at and beside I. In our tests it moved some heavy elements' by next to nothing, and Bi's in Bi₂Se₃ by over half.", "The remaining notes are on the crystal's structure and ground state.", "The gap of a halide in r²SCAN+rVV10 is typically 25 to 35% too narrow, by our tests.", "With spin–orbit coupling a gap in r²SCAN+rVV10 is usually too narrow, so it needn't be nearer the real one than the gap without."], "structure": {"cell": {"a": 5.405, "c": 29.457}, "sites": [["Cs", "2a", 0, 0, 0], ["Cs", "4e", 0, 0, 0.1733], ["Ca", "4e", 0, 0, 0.4087], ["I", "4e", 0, 0, 0.3031], ["Cl", "2b", 0, 0, 0.5], ["Cl", "8g", 0, 0.5, 0.0887]], "relaxed_in": "r²SCAN+rVV10", "starting_structure": "a calculated one from the Alexandria database"}, "values": {"sites": {"Cs1": {"Vzz_1e21_V_per_m2": 0.46, "asymmetry": 0.0, "isotope": "133Cs", "quadrupole_coupling_size_MHz": 0.038, "highest_NQR_line_MHz": 0.008}, "Cs2": {"Vzz_1e21_V_per_m2": 0.93, "asymmetry": 0.0, "isotope": "133Cs", "quadrupole_coupling_size_MHz": 0.077, "highest_NQR_line_MHz": 0.017}, "Ca": {"Vzz_1e21_V_per_m2": 0.26, "asymmetry": 0.0, "isotope": "43Ca", "quadrupole_coupling_size_MHz": 0.257, "highest_NQR_line_MHz": 0.055}, "I": {"Vzz_1e21_V_per_m2": 7.08, "asymmetry": 0.0, "isotope": "127I", "quadrupole_coupling_size_MHz": 118, "highest_NQR_line_MHz": 35.3}, "Cl1": {"Vzz_1e21_V_per_m2": 3.55, "asymmetry": 0.0, "Vzz_axis": "along c (towards a neighbouring Ca)", "isotope": "35Cl", "quadrupole_coupling_size_MHz": 7.01, "highest_NQR_line_MHz": 3.51}, "Cl2": {"Vzz_1e21_V_per_m2": 3.51, "asymmetry": 0.17, "Vzz_axis": "at right angles to c (towards a neighbouring Ca)", "isotope": "35Cl", "quadrupole_coupling_size_MHz": 6.93, "highest_NQR_line_MHz": 3.48}}}, "ground_state": {"method": "r²SCAN+rVV10", "program": "dft", "energy_above_hull_meV_per_atom": 0, "magnetic_order": "none"}, "notes_on_the_results": {"notes": ["By Löwdin's projections, Cl1's p orbital along the axis of Vzz holds 1.80 electrons, and the two across it 1.86 each on average; Cl2's p orbital along the axis of Vzz holds 1.81 electrons, and the two across it 1.85 each on average. These counts move charge from anions to cations, so they compare only between sites with like neighbours, and to about 0.03 electron. In our tests an imbalance of under 0.2 electron followed the gradient poorly."]}, "run_times": {"this_property": ["r²SCAN+rVV10 single point with electric field gradients (12 atoms, 100 k-points): 39 s on 4 vCPUs (Intel Xeon).", "r²SCAN+rVV10 single point (12 atoms, 100 k-points): 49 s on 4 vCPUs (Intel Xeon).", "Together these used 5.9 vCPU-minutes."]}}